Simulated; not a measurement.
{"formula": "Co2Sn3Te3", "space_group": "R-3", "property": "Bader charges", "method": {"name": "r²SCAN, with Bader's analysis of the density", "program": "our DFT code", "known_error": "In our tests on over 100 crystals, our DFT code's and VASP's mean charges of an element differed by 0.01 e in the median, and by about 0.3 e at most, in perchlorates, where our DFT code's match a calculation with all the electrons."}, "notes": ["A Bader charge is not an oxidation state: in a salt it's usually smaller, and in an alloy it also counts how the atoms share the space.", "Our own script averages the atoms' charges, and gives any maximum of the density on a bond between two like atoms of a non-metal or metalloid to those atoms.", "The values leave out spin–orbit coupling."], "caution": "The crystal's structure or ground state is in some doubt; see the notes after the results.", "values": {"mean_charges_e": {"Co": -0.2, "Sn": 0.52, "Te": -0.38}, "mean_basin_volumes_Å3": {"Co": 13.8, "Sn": 23.7, "Te": 30.4}}, "structure": {"cell": {"a": 12.929, "c": 15.806}, "sites": [["Co", "6c", 0, 0, 0.2478], ["Co", "18f", 0.0007, 0.4986, 0.7538], ["Sn", "18f", 0.0047, 0.1635, 0.661], ["Sn", "18f", 0.0508, 0.2687, 0.9483], ["Te", "18f", 0.0115, 0.8376, 0.8341], ["Te", "18f", 0.0558, 0.4505, 0.1049]], "relaxed_in": "r²SCAN", "starting_structure": "a calculated one from the Materials Project"}, "ground_state": {"method": "r²SCAN", "program": "our DFT code", "energy_above_hull_meV_per_atom": 0, "magnetic_order": "none"}, "notes_on_the_results": {"notes": ["The remaining notes are on the crystal's structure and ground state.", "Without spin–orbit coupling, a narrow gap in r²SCAN of a compound of Sb, Te, Hg or Tl can be too wide as well as too narrow."]}, "run_times": {"this_property": ["Our DFT code, r²SCAN single point with Bader charges (32 atoms, 54 k-points): 56 s on 16 vCPUs (AMD EPYC)."]}}